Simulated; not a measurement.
{"formula": "Hf3MnAl3Ge2", "space_group": "P-62m", "property": "Bader charges", "method": {"name": "r²SCAN, with Bader's analysis of the density", "program": "our DFT code", "known_error": "In our tests on over 100 crystals, our DFT code's and VASP's mean charges of an element differed by 0.01 e in the median, and by about 0.3 e at most, in perchlorates, where our DFT code's match a calculation with all the electrons."}, "notes": ["A Bader charge is not an oxidation state: in a salt it's usually smaller, and in an alloy it also counts how the atoms share the space.", "Our own script averages the atoms' charges, and gives any maximum of the density on a bond between two like atoms of a non-metal or metalloid to those atoms.", "Electrons between the atoms, as in an electride, count as an atom's unless the density has a maximum there.", "The values leave out spin–orbit coupling.", "The remaining notes are on the crystal's structure and ground state.", "r²SCAN can give a metal moments that are too large, or that the real one lacks, and can choose the wrong order."], "caution": "The crystal's structure or ground state is in some doubt; see the notes after the results.", "structure": {"cell": {"a": 6.6, "c": 3.973}, "sites": [["Hf", "3f", 0.399, 0, 0], ["Mn", "1a", 0, 0, 0], ["Al", "3g", 0.7691, 0, 0.5], ["Ge", "2d", "1/3", "2/3", 0.5]], "relaxed_in": "r²SCAN", "starting_structure": "a calculated one from the Alexandria database"}, "values": {"mean_charges_e": {"Hf": 1.36, "Mn": -3.4, "Al": 1.34, "Ge": -2.34}, "mean_basin_volumes_Å3": {"Hf": 15.3, "Mn": 25.6, "Al": 9.0, "Ge": 25.7}}, "ground_state": {"method": "r²SCAN", "program": "our DFT code", "energy_above_hull_meV_per_atom": 60, "magnetic_order": "antiferromagnetic", "kind_of_order_is_decided_in_this_method": false}, "notes_on_the_results": {"notes": ["The remaining notes are on the crystal's structure and ground state.", "The magnetic order is undecided, since the lowest states are too close to rank with confidence."]}, "run_times": {"this_property": ["Our DFT code, r²SCAN single point with Bader charges (18 atoms, 384 k-points, spin-polarised): 5.5 min on 16 vCPUs (AMD EPYC)."]}}